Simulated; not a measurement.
{"guest": "Ni", "face": "CoSi(100)", "about": "Ni in place of Co, from the face inwards. That bears on whether it gathers at the face of a growing film of CoSi, or is buried in it. The face was cut from the crystal with a = 4.42 Å, with Co and Si outermost. In r²SCAN+rVV10 a thinner clean slab has a lower magnetic state, which isn't used.", "method": "Plane-wave PAW DFT in VASP 6.6.1, with its usual datasets at 450 eV. rev-vdW-DF2 made the structures, from the proposals of the learned potential PET-MAD. RPBE, BEEF-vdW and r²SCAN+rVV10 are single points on those, with all lengths scaled to each one's own lattice. The face is an ideal one, in a small cell with no other defect, and energies are electronic unless they say otherwise. The slab is Co40Si40, 9.7 Å thick with its lowest 24 atoms held, in a cell of 0.78 nm² by 23.3 Å. Its k-mesh is 3×3 for structures and 4×4 shifted for energies, which are extrapolated from a Gaussian smearing of 0.2 eV, and have a dipole correction. The slab's runs have no spin, and each state was tested for a magnet from one start in rev-vdW-DF2. Against rev-vdW-DF2's, lengths are +0.9% in RPBE, +0.3% in BEEF-vdW, -0.9% in r²SCAN+rVV10. The guest is counted from ferromagnetic solid Ni, and the atom that it replaces from ferromagnetic solid Co, which needn't be in equilibrium with this compound.", "search": "One Co atom was replaced in each of 4 of its planes. At each site, PET-MAD relaxed 32 starts up to 1.5 Å off the site, and DFT the lowest one or two that stayed within 2.4 Å of it and left the other atoms on theirs. Any structure in which whole planes of the film had slid was set aside, even if lower, since these values are for the unfaulted film. The guest may be lower between the atoms, on top of the face, or where a neighbour has filled the site, none of which is sought here, and nor is any barrier.", "known_errors": ["Our check against measurements, mostly quoted ones, had only lone atoms in pure metals, with no halogen and only two on a lattice site. It added the interstitials' zero-point energies. For the deepest H's energy against the enthalpy of solution in the bulk, in 14 cases (H), rev-vdW-DF2 was off by a mean 0.11 eV (24% of their mean size), and by 21% in the changes between them, which met our mark. The first figure is 42% in RPBE, 52% in BEEF-vdW and 23% in r²SCAN+rVV10. For the face's state against the deepest, beside the enthalpy of segregation, in 15 cases (C, S, Si and H), rev-vdW-DF2 was off by a mean 0.29 eV (23% of their mean size), and by 56% in the changes between them, which missed our mark. The first figure is 25% in RPBE, 25% in BEEF-vdW and 30% in r²SCAN+rVV10. Those on a lattice site were off by 0.70 eV (50%) and 0.75 eV (79%), against measurements that we had marked beforehand as weak.", "In random samples, the differences between a case's states and tops moved by a mean 0.01 eV (1% of their mean size) and at most 0.10 eV, in 174 cases, with two more k-points each way in rev-vdW-DF2. Lone atoms' formation energies then moved by a mean 0.01 eV (1% of their mean size) and at most 0.14 eV, in 171 cases. The Bader charges' grid wasn't tested.", "Our DFT code, a second code with its own datasets, differed on the energies between states and tops by a mean 0.02 eV (1% of their mean size) and at most 0.14 eV, in 122 cases, and in r²SCAN+rVV10 by a mean 0.02 eV (1% of their mean size) and at most 0.15 eV, in 122 cases. It didn't repeat the formation energies.", "On lattice sites, a larger slab moved those differences in rev-vdW-DF2 by a mean 0.11 eV (13% of their mean size) and at most 0.53 eV, in 18 cases, and the formation energies by a mean 0.09 eV (5% of their mean size) and at most 0.59 eV, in 20 cases.", "Between the atoms, a larger slab moved those differences in rev-vdW-DF2 by a mean 0.08 eV (4% of their mean size) and at most 0.37 eV, in 9 cases, and the formation energies by a mean 0.05 eV (4% of their mean size) and at most 0.20 eV, in 9 cases.", "With three times the starts, on the same potential, 1 of 119 states and 1 of 15 tops were new or over 0.05 eV lower."], "sites": [{"site_under_the_outermost_atoms_Å": 0.1, "the_guest_lies": "in the site", "formation_energy_eV": {"rev-vdW-DF2": -0.32, "RPBE": -0.31, "BEEF-vdW": -0.32, "r²SCAN+rVV10": -0.5, "range": "0.19 eV, 52% of their mean size", "signs": "agree"}, "energy_over_that_at_4.3_Å_eV": {"rev-vdW-DF2": -0.39, "RPBE": -0.36, "BEEF-vdW": -0.39, "r²SCAN+rVV10": -0.4, "range": "0.04 eV, 10% of their mean size", "signs": "agree"}, "in_rev-vdW-DF2": {"move_off_the_site_Å": 0.02, "height_over_the_clean_face's_outermost_atoms_Å": -0.06, "nearest_neighbours_Å": {"Si": [2.29, 2.31, 2.34, 2.38, 2.39], "Co": [2.6, 2.68, 2.71]}, "bader_charge_e": -0.43, "largest_move_of_a_film_atom_Å": 0.04, "it_and_its_neighbours_Å": "Ni 0.00 0.00 -0.06; Si -2.22 -0.06 -0.64; Si 2.24 -0.06 -0.65; Si 0.02 -0.92 -2.21; Si 0.82 -2.24 0.00; Si 0.82 2.24 0.00; Co 0.90 1.25 -2.16; Co -1.35 2.17 -0.85; Co -1.34 -2.21 -0.86"}}, {"site_under_the_outermost_atoms_Å": 0.9, "the_guest_lies": "in the site", "formation_energy_eV": {"rev-vdW-DF2": -0.01, "RPBE": -0.01, "BEEF-vdW": 0.0, "r²SCAN+rVV10": -0.17, "range": "0.17 eV, of values near zero", "signs": "too near zero to tell"}, "energy_over_that_at_4.3_Å_eV": {"rev-vdW-DF2": -0.08, "RPBE": -0.06, "BEEF-vdW": -0.07, "r²SCAN+rVV10": -0.07, "range": "0.02 eV, of values near zero", "signs": "agree"}, "in_rev-vdW-DF2": {"move_off_the_site_Å": 0.05, "height_over_the_clean_face's_outermost_atoms_Å": -0.82, "nearest_neighbours_Å": {"Si": [2.35, 2.35, 2.37, 2.37, 2.43, 2.46], "Co": [2.66, 2.69, 2.71, 2.71, 2.79]}, "bader_charge_e": -0.35, "largest_move_of_a_film_atom_Å": 0.07, "it_and_its_neighbours_Å": "Ni 0.00 0.00 -0.82; Si 0.01 -0.89 -2.99; Si 2.20 0.03 0.00; Si 1.40 1.33 -2.18; Si -0.83 2.21 -0.62; Si -0.84 -2.27 -0.62; Si -2.30 0.01 0.04; Co -2.13 -0.91 -2.13; Co 1.37 -2.18 -0.07; Co -0.86 1.28 -3.04; Co 1.37 2.22 -0.07; Co 2.27 -0.90 -2.17"}}, {"site_under_the_outermost_atoms_Å": 3.0, "the_guest_lies": "in the site", "formation_energy_eV": {"rev-vdW-DF2": 0.04, "RPBE": 0.03, "BEEF-vdW": 0.05, "r²SCAN+rVV10": -0.14, "range": "0.19 eV, of values near zero", "signs": "differ"}, "energy_over_that_at_4.3_Å_eV": {"rev-vdW-DF2": -0.03, "RPBE": -0.03, "BEEF-vdW": -0.02, "r²SCAN+rVV10": -0.04, "range": "0.02 eV, of values near zero", "signs": "too near zero to tell"}, "in_rev-vdW-DF2": {"move_off_the_site_Å": 0.03, "height_over_the_clean_face's_outermost_atoms_Å": -3.03, "nearest_neighbours_Å": {"Si": [2.34, 2.35, 2.35, 2.37, 2.43, 2.45, 2.62], "Co": [2.66, 2.68, 2.69, 2.7, 2.72, 2.72]}, "bader_charge_e": -0.39, "largest_move_of_a_film_atom_Å": 0.07, "it_and_its_neighbours_Å": "Ni 0.00 0.00 -3.03; Si -1.35 -1.36 -4.39; Si 0.04 0.85 -5.22; Si -2.18 0.04 -2.17; Si 0.87 -2.21 -2.97; Si 0.89 2.26 -2.97; Si 2.29 0.05 -2.15; Si 0.04 0.90 -0.58; Co 0.88 -1.27 -0.87; Co -1.26 2.20 -2.16; Co -1.29 -2.20 -2.17; Co 2.19 0.90 -4.33; Co -2.21 0.89 -4.34; Co 0.91 -1.30 -5.24"}}, {"site_under_the_outermost_atoms_Å": 4.3, "the_guest_lies": "in the site", "formation_energy_eV": {"rev-vdW-DF2": 0.07, "RPBE": 0.06, "BEEF-vdW": 0.07, "r²SCAN+rVV10": -0.1, "range": "0.17 eV, of values near zero", "signs": "differ"}, "in_rev-vdW-DF2": {"move_off_the_site_Å": 0.01, "height_over_the_clean_face's_outermost_atoms_Å": -4.35, "nearest_neighbours_Å": {"Si": [2.35, 2.35, 2.36, 2.37, 2.44, 2.44, 2.45], "Co": [2.68, 2.68, 2.69, 2.71, 2.71, 2.73]}, "bader_charge_e": -0.41, "largest_move_of_a_film_atom_Å": 0.03, "it_and_its_neighbours_Å": "Ni 0.00 0.00 -4.35; Si -2.19 -0.04 -5.20; Si -1.35 1.34 -2.97; Si 0.86 2.19 -4.38; Si 0.04 -0.85 -2.14; Si 2.28 -0.04 -5.21; Si 0.88 -2.28 -4.39; Si 0.04 -0.87 -6.64; Co -1.27 -2.18 -5.25; Co 2.17 -0.91 -3.06; Co 0.92 1.28 -6.53; Co -1.29 2.21 -5.24; Co 0.91 1.31 -2.16; Co -2.22 -0.90 -3.05"}}], "doubts": ["Some of these results are doubtful; see the notes after them."], "notes_on_the_results": {"doubts": ["The clean slab may be a magnet, as its test with spin gave no usable energy."]}, "run_times": ["rev-vdW-DF2 single points on a crystal at several volumes in VASP, 3 runs (1 to 8 atoms): 356 to 525 s each on 16 vCPUs (AMD EPYC).", "RPBE single points on a crystal at several volumes in VASP, 3 runs (1 to 8 atoms): 41 to 93 s each on 16 vCPUs (AMD EPYC).", "BEEF-vdW single points on a crystal at several volumes in VASP, 3 runs (1 to 8 atoms): 380 to 598 s each on 16 vCPUs (AMD EPYC).", "r²SCAN+rVV10 single points on a crystal at several volumes in VASP, 3 runs (1 to 8 atoms): 106 to 354 s each on 16 vCPUs (AMD EPYC).", "a search with the learned potential PET-MAD, 5 runs (80 atoms): 51 to 114 s each on 16 vCPUs (AMD EPYC).", "rev-vdW-DF2 relaxation of a slab in VASP, with the learned potential PET-MAD choosing the steps, 6 runs (80 atoms): 963 to 1,248 s each on 16 vCPUs (AMD EPYC, Intel Xeon).", "rev-vdW-DF2 single point on a slab in VASP, with Bader's charges by critic2, 5 runs (80 atoms): 603 to 876 s each on 16 vCPUs (AMD EPYC, Intel Xeon).", "RPBE, BEEF-vdW and r²SCAN+rVV10 single points on a slab in VASP, 5 runs (80 atoms): 2,099 to 4,434 s each on 16 vCPUs (AMD EPYC, Intel Xeon).", "rev-vdW-DF2 test for spin in VASP, 5 runs (80 atoms): 2,382 to 15,983 s each on 16 vCPUs (AMD EPYC, Intel Xeon)."]}